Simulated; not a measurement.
{"series": "B on Si in 3C-SiC", "what_changes": "the dopant's concentration, and with it the shape of its ordered array", "about": "These values are gathered from the members' own records, and the series may have further members that aren't given here. A pair of members is compared in the methods that have both. The methods disagree on it if two put it in opposite orders, each by more than any stated margin, and it's otherwise too close to tell if one is within that margin. Signs are counted likewise. A percentage is null where the mean size is within the margin. Agreement between methods doesn't show that they're right.", "quantities": [{"quantity": "free electrons for each dopant, with holes negative", "methods_and_checks": ["Plane-wave PAW calculations in VASP 6.6.1 (our patched build) of ordered supercells with the undoped lattice, on r²SCAN's structures (with rVV10 in a layered host), with no spin–orbit coupling. Our own script unfolds their bands onto the host's."], "members": [{"member": "0.926% of the Si sites (4.5×10²⁰ cm⁻³)", "r²SCAN": -1.0, "TASK": -1.0, "LAK": -1.0}, {"member": "1.56% of the Si sites (7.6×10²⁰ cm⁻³)", "HSE06": -1.0, "r²SCAN": -1.0, "TASK": -1.0, "LAK": -1.0}, {"member": "3.12% of the Si sites (1.5×10²¹ cm⁻³)", "HSE06": -1.0, "r²SCAN": -1.0, "TASK": -1.0, "LAK": -1.0}, {"member": "3.7% of the Si sites (1.8×10²¹ cm⁻³)", "HSE06": -1.0, "r²SCAN": -1.0, "TASK": -1.0, "LAK": -1.0}, {"member": "6.25% of the Si sites (3.0×10²¹ cm⁻³)", "HSE06": -1.0, "r²SCAN": -1.0, "TASK": -1.0, "LAK": -1.0}], "agreement": {"margin": 0.15, "all methods": {"on_each_member's_sign": {"agree": 5, "disagree": 0}, "on_each_pair's_order": {"agree": 0, "disagree": 0, "too_close_to_tell": 10}}, "TASK against r²SCAN": {"on_each_member's_sign": {"agree": 5, "disagree": 0}, "on_each_pair's_order": {"agree": 0, "disagree": 0, "too_close_to_tell": 10}, "mean_difference": 0.0, "mean_absolute_difference_as_percent_of_the_mean_size": 0.0, "mean_absolute_difference_in_changes_between_members_as_percent_of_their_mean_size": null}, "LAK against r²SCAN": {"on_each_member's_sign": {"agree": 5, "disagree": 0}, "on_each_pair's_order": {"agree": 0, "disagree": 0, "too_close_to_tell": 10}, "mean_difference": 0.0, "mean_absolute_difference_as_percent_of_the_mean_size": 0.0, "mean_absolute_difference_in_changes_between_members_as_percent_of_their_mean_size": null}, "HSE06 against r²SCAN": {"on_each_member's_sign": {"agree": 4, "disagree": 0}, "on_each_pair's_order": {"agree": 0, "disagree": 0, "too_close_to_tell": 6}, "mean_difference": 0.0, "mean_absolute_difference_as_percent_of_the_mean_size": 0.0, "mean_absolute_difference_in_changes_between_members_as_percent_of_their_mean_size": null}}}, {"quantity": "the change in the gap between the host's band edges, at the undoped lattice, in eV", "methods_and_checks": ["Plane-wave PAW calculations in VASP 6.6.1 (our patched build) of ordered supercells with the undoped lattice, on r²SCAN's structures (with rVV10 in a layered host), with no spin–orbit coupling. Our own script unfolds their bands onto the host's. None of these functionals has the carriers' dynamical screening, which narrows a real doped crystal's gap, and only the hybrid has part of their exchange. The gap's narrowing by carriers missed our check: for Si in β-Ga₂O₃ and Zn in GaAs, HSE06 gave only about 12% of that inferred from measurements, and the meta-GGAs about 5%. For 11 isovalent dopants in tetrahedral hosts and In₂O₃, HSE06's change of gap, with the lattice free, always had the measured sign, and a median error of 0.02 eV, or 18% (15 to 34% in the meta-GGAs). It missed our check on the differences between one host's dopants. The array's shape matters. For 147 dopants in two shapes of cell, scaled to one concentration, r²SCAN's change of gap differed by a median of 0.012 eV (28% of it), and for one in ten by over 0.04 eV, or more than its own size. The edges are the host's own, at Γ and at X, and each is the mean of any states that the dopant splits, at one k-point of the cell. Its own states, a split-off one or another valley may lie further into the gap."], "members": [{"member": "0.926% of the Si sites (4.5×10²⁰ cm⁻³)", "r²SCAN": -0.031, "TASK": -0.035, "LAK": -0.034}, {"member": "1.56% of the Si sites (7.6×10²⁰ cm⁻³)", "HSE06": -0.06, "r²SCAN": -0.033, "TASK": -0.037, "LAK": -0.036}, {"member": "3.12% of the Si sites (1.5×10²¹ cm⁻³)", "HSE06": -0.058, "r²SCAN": -0.017, "TASK": -0.022, "LAK": -0.021}, {"member": "3.7% of the Si sites (1.8×10²¹ cm⁻³)", "HSE06": -0.092, "r²SCAN": -0.031, "TASK": -0.038, "LAK": -0.034}, {"member": "6.25% of the Si sites (3.0×10²¹ cm⁻³)", "HSE06": -0.09, "r²SCAN": -0.002, "TASK": -0.009, "LAK": -0.004}], "agreement": {"margin": 0.01, "all methods": {"on_each_member's_sign": {"agree": 4, "disagree": 0, "too_close_to_tell": 1}, "on_each_pair's_order": {"agree": 3, "disagree": 2, "too_close_to_tell": 5}}, "TASK against r²SCAN": {"on_each_member's_sign": {"agree": 4, "disagree": 0, "too_close_to_tell": 1}, "on_each_pair's_order": {"agree": 7, "disagree": 0, "too_close_to_tell": 3}, "mean_difference": -0.0054, "mean_absolute_difference_as_percent_of_the_mean_size": 23.7, "mean_absolute_difference_in_changes_between_members_as_percent_of_their_mean_size": 11.8}, "LAK against r²SCAN": {"on_each_member's_sign": {"agree": 4, "disagree": 0, "too_close_to_tell": 1}, "on_each_pair's_order": {"agree": 7, "disagree": 0, "too_close_to_tell": 3}, "mean_difference": -0.003, "mean_absolute_difference_as_percent_of_the_mean_size": 13.2, "mean_absolute_difference_in_changes_between_members_as_percent_of_their_mean_size": 5.3}, "HSE06 against r²SCAN": {"on_each_member's_sign": {"agree": 3, "disagree": 0, "too_close_to_tell": 1}, "on_each_pair's_order": {"agree": 1, "disagree": 2, "too_close_to_tell": 3}, "mean_difference": -0.0542, "mean_absolute_difference_as_percent_of_the_mean_size": 261.4, "mean_absolute_difference_in_changes_between_members_as_percent_of_their_mean_size": 189.7}}}, {"quantity": "the change in the gap once the lattice is free, in eV", "methods_and_checks": ["Plane-wave PAW calculations in VASP 6.6.1 (our patched build) of ordered supercells with the undoped lattice, on r²SCAN's structures (with rVV10 in a layered host), with no spin–orbit coupling. Our own script unfolds their bands onto the host's. None of these functionals has the carriers' dynamical screening, which narrows a real doped crystal's gap, and only the hybrid has part of their exchange. The gap's narrowing by carriers missed our check: for Si in β-Ga₂O₃ and Zn in GaAs, HSE06 gave only about 12% of that inferred from measurements, and the meta-GGAs about 5%. For 11 isovalent dopants in tetrahedral hosts and In₂O₃, HSE06's change of gap, with the lattice free, always had the measured sign, and a median error of 0.02 eV, or 18% (15 to 34% in the meta-GGAs). It missed our check on the differences between one host's dopants. The array's shape matters. For 147 dopants in two shapes of cell, scaled to one concentration, r²SCAN's change of gap differed by a median of 0.012 eV (28% of it), and for one in ten by over 0.04 eV, or more than its own size. The edges are the host's own, at Γ and at X, and each is the mean of any states that the dopant splits, at one k-point of the cell. Its own states, a split-off one or another valley may lie further into the gap. To that is added the undoped host's change of gap, in r²SCAN, under the strain that would free the doped cell."], "members": [{"member": "0.926% of the Si sites (4.5×10²⁰ cm⁻³)", "r²SCAN": -0.033, "TASK": -0.036, "LAK": -0.036}, {"member": "1.56% of the Si sites (7.6×10²⁰ cm⁻³)", "HSE06": -0.063, "r²SCAN": -0.036, "TASK": -0.041, "LAK": -0.039}, {"member": "3.12% of the Si sites (1.5×10²¹ cm⁻³)", "HSE06": -0.064, "r²SCAN": -0.024, "TASK": -0.029, "LAK": -0.027}, {"member": "3.7% of the Si sites (1.8×10²¹ cm⁻³)", "HSE06": -0.099, "r²SCAN": -0.038, "TASK": -0.045, "LAK": -0.041}, {"member": "6.25% of the Si sites (3.0×10²¹ cm⁻³)", "HSE06": -0.102, "r²SCAN": -0.014, "TASK": -0.021, "LAK": -0.017}], "agreement": {"margin": 0.01, "all methods": {"on_each_member's_sign": {"agree": 5, "disagree": 0}, "on_each_pair's_order": {"agree": 2, "disagree": 1, "too_close_to_tell": 7}}, "TASK against r²SCAN": {"on_each_member's_sign": {"agree": 5, "disagree": 0}, "on_each_pair's_order": {"agree": 5, "disagree": 0, "too_close_to_tell": 5}, "mean_difference": -0.0054, "mean_absolute_difference_as_percent_of_the_mean_size": 18.6, "mean_absolute_difference_in_changes_between_members_as_percent_of_their_mean_size": 16.7}, "LAK against r²SCAN": {"on_each_member's_sign": {"agree": 5, "disagree": 0}, "on_each_pair's_order": {"agree": 5, "disagree": 0, "too_close_to_tell": 5}, "mean_difference": -0.003, "mean_absolute_difference_as_percent_of_the_mean_size": 10.3, "mean_absolute_difference_in_changes_between_members_as_percent_of_their_mean_size": 0.0}, "HSE06 against r²SCAN": {"on_each_member's_sign": {"agree": 4, "disagree": 0}, "on_each_pair's_order": {"agree": 1, "disagree": 1, "too_close_to_tell": 4}, "mean_difference": -0.054, "mean_absolute_difference_as_percent_of_the_mean_size": 192.9, "mean_absolute_difference_in_changes_between_members_as_percent_of_their_mean_size": 242.9}}}, {"quantity": "the Fermi level's depth into the valence band, in eV", "methods_and_checks": ["Plane-wave PAW calculations in VASP 6.6.1 (our patched build) of ordered supercells with the undoped lattice, on r²SCAN's structures (with rVV10 in a layered host), with no spin–orbit coupling. Our own script unfolds their bands onto the host's. The rise of the absorption edge, or of the Fermi level over the valence edge, missed our check: for 10 donors in oxides and GaN, HSE06's was always above the measured one, by a median of 0.24 eV, or 82%, and the meta-GGAs' by 0.23 to 0.29 eV. It had the right order in 39 of the 41 pairs of one lab's samples that differ by over 0.05 eV. Between two shapes of cell, for 120 donors and acceptors in r²SCAN, the dopant's effect on the Fermi level differed by a median of 0.006 eV (2% of its depth), and for one in ten by over 0.04 eV (9%). Its effect on the mass differed by under 4% of the mass for nine in ten."], "members": [{"member": "0.926% of the Si sites (4.5×10²⁰ cm⁻³)", "r²SCAN": 0.06, "TASK": 0.061, "LAK": 0.061}, {"member": "1.56% of the Si sites (7.6×10²⁰ cm⁻³)", "HSE06": 0.111, "r²SCAN": 0.1, "TASK": 0.104, "LAK": 0.102}, {"member": "3.12% of the Si sites (1.5×10²¹ cm⁻³)", "HSE06": 0.172, "r²SCAN": 0.158, "TASK": 0.165, "LAK": 0.161}, {"member": "3.7% of the Si sites (1.8×10²¹ cm⁻³)", "HSE06": 0.232, "r²SCAN": 0.197, "TASK": 0.207, "LAK": 0.201}, {"member": "6.25% of the Si sites (3.0×10²¹ cm⁻³)", "HSE06": 0.287, "r²SCAN": 0.258, "TASK": 0.269, "LAK": 0.262}], "agreement": {"margin": 0.03, "all methods": {"on_each_member's_sign": {"agree": 5, "disagree": 0}, "on_each_pair's_order": {"agree": 10, "disagree": 0}}, "TASK against r²SCAN": {"on_each_member's_sign": {"agree": 5, "disagree": 0}, "on_each_pair's_order": {"agree": 10, "disagree": 0}, "mean_difference": 0.0066, "mean_absolute_difference_as_percent_of_the_mean_size": 4.3, "mean_absolute_difference_in_changes_between_members_as_percent_of_their_mean_size": 5.3}, "LAK against r²SCAN": {"on_each_member's_sign": {"agree": 5, "disagree": 0}, "on_each_pair's_order": {"agree": 10, "disagree": 0}, "mean_difference": 0.0028, "mean_absolute_difference_as_percent_of_the_mean_size": 1.8, "mean_absolute_difference_in_changes_between_members_as_percent_of_their_mean_size": 1.6}, "HSE06 against r²SCAN": {"on_each_member's_sign": {"agree": 4, "disagree": 0}, "on_each_pair's_order": {"agree": 6, "disagree": 0}, "mean_difference": 0.0222, "mean_absolute_difference_as_percent_of_the_mean_size": 12.5, "mean_absolute_difference_in_changes_between_members_as_percent_of_their_mean_size": 17.0}}}, {"quantity": "the holes' optical mass, in free electron masses", "methods_and_checks": ["Plane-wave PAW calculations in VASP 6.6.1 (our patched build) of ordered supercells with the undoped lattice, on r²SCAN's structures (with rVV10 in a layered host), with no spin–orbit coupling. Our own script unfolds their bands onto the host's. The masses missed our check against measured plasma energies: for 10 pairs of host and dopant, HSE06's median error was 32%, and the meta-GGAs' 19 to 34%. In HSE06, Mo in In₂O₃ got no mass, and counts as a miss. P in Ge was within 1%, Sn in In₂O₃ about 10% too light, C in GaAs 45% too heavy, and Nb in SrTiO₃ 65% too light. Two labs' masses for Al in ZnO themselves differ by a factor of 1.8. Between two shapes of cell, for 120 donors and acceptors in r²SCAN, the dopant's effect on the Fermi level differed by a median of 0.006 eV (2% of its depth), and for one in ten by over 0.04 eV (9%). Its effect on the mass differed by under 4% of the mass for nine in ten."], "members": [{"member": "0.926% of the Si sites (4.5×10²⁰ cm⁻³)", "r²SCAN": 0.691, "TASK": 0.658, "LAK": 0.698}, {"member": "1.56% of the Si sites (7.6×10²⁰ cm⁻³)", "HSE06": 0.67, "r²SCAN": 0.7, "TASK": 0.665, "LAK": 0.706}, {"member": "3.12% of the Si sites (1.5×10²¹ cm⁻³)", "HSE06": 0.67, "r²SCAN": 0.703, "TASK": 0.667, "LAK": 0.703}, {"member": "3.7% of the Si sites (1.8×10²¹ cm⁻³)", "HSE06": 0.668, "r²SCAN": 0.71, "TASK": 0.673, "LAK": 0.71}, {"member": "6.25% of the Si sites (3.0×10²¹ cm⁻³)", "HSE06": 0.671, "r²SCAN": 0.717, "TASK": 0.678, "LAK": 0.718}], "agreement": {"margin": 0.05, "all methods": {"on_each_member's_sign": {"agree": 5, "disagree": 0}, "on_each_pair's_order": {"agree": 0, "disagree": 0, "too_close_to_tell": 10}}, "TASK against r²SCAN": {"on_each_member's_sign": {"agree": 5, "disagree": 0}, "on_each_pair's_order": {"agree": 0, "disagree": 0, "too_close_to_tell": 10}, "mean_difference": -0.036, "mean_absolute_difference_as_percent_of_the_mean_size": 5.1, "mean_absolute_difference_in_changes_between_members_as_percent_of_their_mean_size": null}, "LAK against r²SCAN": {"on_each_member's_sign": {"agree": 5, "disagree": 0}, "on_each_pair's_order": {"agree": 0, "disagree": 0, "too_close_to_tell": 10}, "mean_difference": 0.0028, "mean_absolute_difference_as_percent_of_the_mean_size": 0.4, "mean_absolute_difference_in_changes_between_members_as_percent_of_their_mean_size": null}, "HSE06 against r²SCAN": {"on_each_member's_sign": {"agree": 4, "disagree": 0}, "on_each_pair's_order": {"agree": 0, "disagree": 0, "too_close_to_tell": 6}, "mean_difference": -0.0377, "mean_absolute_difference_as_percent_of_the_mean_size": 5.3, "mean_absolute_difference_in_changes_between_members_as_percent_of_their_mean_size": null}}}, {"quantity": "the holes' optical mass over that of the undoped host's rigid bands with as many, less one, in %", "methods_and_checks": ["Plane-wave PAW calculations in VASP 6.6.1 (our patched build) of ordered supercells with the undoped lattice, on r²SCAN's structures (with rVV10 in a layered host), with no spin–orbit coupling. Our own script unfolds their bands onto the host's. Between two shapes of cell, for 120 donors and acceptors in r²SCAN, the dopant's effect on the Fermi level differed by a median of 0.006 eV (2% of its depth), and for one in ten by over 0.04 eV (9%). Its effect on the mass differed by under 4% of the mass for nine in ten."], "members": [{"member": "0.926% of the Si sites (4.5×10²⁰ cm⁻³)", "r²SCAN": 3.0, "TASK": 4.0, "LAK": 4.0}, {"member": "1.56% of the Si sites (7.6×10²⁰ cm⁻³)", "HSE06": 2.0, "r²SCAN": 3.0, "TASK": 4.0, "LAK": 4.0}, {"member": "3.12% of the Si sites (1.5×10²¹ cm⁻³)", "HSE06": -1.0, "r²SCAN": 0.0, "TASK": 0.0, "LAK": 0.0}, {"member": "3.7% of the Si sites (1.8×10²¹ cm⁻³)", "HSE06": -2.0, "r²SCAN": 0.0, "TASK": 0.0, "LAK": 0.0}, {"member": "6.25% of the Si sites (3.0×10²¹ cm⁻³)", "HSE06": -4.0, "r²SCAN": -2.0, "TASK": -2.0, "LAK": -2.0}], "agreement": {"margin": 8.0, "all methods": {"on_each_member's_sign": {"agree": 0, "disagree": 0, "too_close_to_tell": 5}, "on_each_pair's_order": {"agree": 0, "disagree": 0, "too_close_to_tell": 10}}, "TASK against r²SCAN": {"on_each_member's_sign": {"agree": 0, "disagree": 0, "too_close_to_tell": 5}, "on_each_pair's_order": {"agree": 0, "disagree": 0, "too_close_to_tell": 10}, "mean_difference": 0.4, "mean_absolute_difference_as_percent_of_the_mean_size": null, "mean_absolute_difference_in_changes_between_members_as_percent_of_their_mean_size": null}, "LAK against r²SCAN": {"on_each_member's_sign": {"agree": 0, "disagree": 0, "too_close_to_tell": 5}, "on_each_pair's_order": {"agree": 0, "disagree": 0, "too_close_to_tell": 10}, "mean_difference": 0.4, "mean_absolute_difference_as_percent_of_the_mean_size": null, "mean_absolute_difference_in_changes_between_members_as_percent_of_their_mean_size": null}, "HSE06 against r²SCAN": {"on_each_member's_sign": {"agree": 0, "disagree": 0, "too_close_to_tell": 4}, "on_each_pair's_order": {"agree": 0, "disagree": 0, "too_close_to_tell": 6}, "mean_difference": -1.5, "mean_absolute_difference_as_percent_of_the_mean_size": null, "mean_absolute_difference_in_changes_between_members_as_percent_of_their_mean_size": null}}}, {"quantity": "the lattice's mean linear strain over the dopants' density, in Å³", "methods_and_checks": ["r²SCAN in VASP 6.6.1 (our patched build): the stress of an ordered supercell, relaxed at the undoped lattice, over the host's stiffness. Against measured lattices, for 17 dopants in Si, Ge, diamond, GaAs, GaSb and two oxides, the median error in the strain over the dopants' density was 0.25 Å³, or 9%, with every sign right, which passed our check. In those oxides, Nb's in SrTiO₃ was 1% too large, and Sn's in In₂O₃ 37% too small. It has no layered host."], "members": [{"member": "0.926% of the Si sites (4.5×10²⁰ cm⁻³)", "r²SCAN": -2.08}, {"member": "1.56% of the Si sites (7.6×10²⁰ cm⁻³)", "r²SCAN": -2.07}, {"member": "3.12% of the Si sites (1.5×10²¹ cm⁻³)", "r²SCAN": -2.08}, {"member": "3.7% of the Si sites (1.8×10²¹ cm⁻³)", "r²SCAN": -2.05}, {"member": "6.25% of the Si sites (3.0×10²¹ cm⁻³)", "r²SCAN": -2.1}]}]}